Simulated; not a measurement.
{"formula": "Y2Co5Ni5", "space_group": "Pmmm", "property": "relaxed structure and formation energy", "method": {"name": "r²SCAN", "program": "dft", "known_error": "On magnetic metals in our tests, it missed measured formation enthalpies by 0.08 eV per atom and volumes by 2% on average. Its competing phases and elements may have used any of our builds. Put on one zero, their energies agreed within 0.13 meV per atom in nine of ten, but about one magnetic run in fifty ended in another state."}, "notes": ["A learned potential took the relaxation's first steps, and DFT finished it. No distortion of lower symmetry was looked for, except any that an order of spins or orbitals brings, so the crystal may be unstable against one.", "The hull is built from a list of measured and predicted phases of these elements, in the same method. Most of those were relaxed by a learned potential and then loosely by DFT, which in a few left the potential's cell as it was.", "In our tests the cohesive energies of 22 transition metals missed by 0.4 eV per atom on average, and a compound carries its elements' errors in proportion.", "The states at the Fermi level are averaged over about 0.1 eV.", "A label such as Y1 counts that element's sites, in the structure's order.", "The formation energy is relative to hcp Y (ferromagnetic in r²SCAN, unlike the real metal; the moments lower that metal by about 40 meV per Y atom), ferromagnetic fcc Co (lower in r²SCAN than its usual form) and ferromagnetic fcc Ni.", "r²SCAN puts the magnetic metals Cr, Fe and Co too low in energy beside many of their compounds, so one that has been made can seem unstable, most of all where that element is among its competing phases. In our tests, the formation energies of CoSb, Co₂P, Zr₂Co, HfCo₂, FeGe, FeSi and Cr₃Si lay about 0.1 to 0.2 eV per atom above measured ones, but those of Pt's alloys with Cr or Fe (CrPt₃, FePt, FePt₃ and Fe₃Pt) lay about as far below.", "r²SCAN can give a metal moments that are too large, or that the real one lacks, and can choose the wrong order."], "values": {"formation_energy_eV_per_atom": -0.174, "energy_above_hull_meV_per_atom": 40, "cohesive_energy_eV_per_atom": 4.77, "band_gap_eV": 0.0, "states_at_fermi_level_per_eV_per_atom": 0.67, "unenhanced_sommerfeld_coefficient_mJ_per_K2_per_mol_of_atoms": 1.59, "density_g_per_cm3": 7.78, "volume_Å3_per_atom": 13.61, "magnetic_order": "ferromagnetic", "kind_of_order_is_decided_in_this_method": true, "net_moment_μB_per_formula_unit": 10.26, "dimensions_of_bonding": 3, "is_polar": false, "nearest_neighbours_Å": {"Co–Co": 2.35, "Co–Ni": 2.41, "Y–Ni": 2.81}, "neighbours": {"Y1": "10 Ni (4 at 2.81, 2 at 2.83 and 4 at 3.10 Å) and 8 Co at 3.16 Å", "Y2": "6 Ni at 2.81 Å and 12 Co (4 at 3.10 and 8 at 3.17 Å)", "Co1": "4 Co at 2.45 Å, 4 Ni at 2.48 Å and 4 Y at 3.10 Å [distorted icosahedron]", "Co2": "3 Co (1 at 2.35, 1 at 2.41 and 1 at 2.45 Å), 5 Ni (2 at 2.41, 2 at 2.42 and 1 at 2.47 Å) and 4 Y (2 at 3.16 and 2 at 3.17 Å) [icosahedron]", "Ni1": "4 Co at 2.47 Å, 4 Ni at 2.49 Å and 4 Y at 3.10 Å [distorted icosahedron]", "Ni2": "6 Co (4 at 2.41 and 2 at 2.48 Å), 3 Ni (2 at 2.73 and 1 at 2.97 Å) and 3 Y (2 at 2.81 and 1 at 2.83 Å)", "Ni3": "4 Co at 2.42 Å, 5 Ni (2 at 2.49, 2 at 2.73 and 1 at 3.00 Å) and 3 Y at 2.81 Å"}, "shortest_distances_of_other_pairs_Å": {"Y–Y": 3.98}, "lowest_mixture_of_other_formulas": [{"formula": "YNi3", "space_group": "R-3m", "share_of_atoms": 0.556, "formation_energy_eV_per_atom": -0.349, "structure_is_from": "the Materials Project"}, {"formula": "YCo11", "space_group": "I4_1/amd", "share_of_atoms": 0.333, "formation_energy_eV_per_atom": -0.06, "structure_is_from": "our own calculations"}, {"formula": "Co", "share_of_atoms": 0.111}], "energy_above_that_mixture_meV_per_atom": 40}, "structure": {"cell": {"a": 3.978, "b": 4.764, "c": 8.621}, "sites": [["Y", "1a", 0, 0, 0], ["Y", "1g", 0, 0.5, 0.5], ["Co", "1d", 0.5, 0, 0.5], ["Co", "4v", 0.5, 0.2468, 0.2503], ["Ni", "1f", 0.5, 0.5, 0], ["Ni", "2q", 0, 0, 0.3278], ["Ni", "2r", 0, 0.5, 0.1738]], "relaxed_in": "r²SCAN", "before_relaxation": {"source": "a calculated one from the Alexandria database", "space_group": "Pmmm", "cell": {"a": 3.999, "b": 4.827, "c": 8.556}, "sites": [["Y", "1a", 0, 0, 0], ["Y", "1g", 0, 0.5, 0.5], ["Co", "1d", 0.5, 0, 0.5], ["Co", "4v", 0.5, 0.2518, 0.2537], ["Ni", "1f", 0.5, 0.5, 0], ["Ni", "2q", 0, 0, 0.3308], ["Ni", "2r", 0, 0.5, 0.1681]]}}, "notes_on_the_results": {"notes": ["Another structure of this formula, one from the Materials Project in space group Pmmm too but with its atoms arranged differently, lies 32 meV per atom above the crystal."]}, "run_times": {"relaxation_and_ground_state": ["The learned potential PET-OMat, first guess at the structure, which DFT may not use (12 atoms): 7 s on 4 vCPUs (Intel Xeon).", "r²SCAN single point, 5 runs (12 atoms): from 13 s (252 k-points, light settings) to 93 s (252 k-points, spin-polarised, light settings) on 4 vCPUs, summing to 3.5 min.", "r²SCAN single point, 25 runs (spin-polarised): from 12 s (12 atoms, 288 k-points, light settings) to 2.2 min (24 atoms, 288 k-points) on 16 vCPUs, summing to 15 min.", "r²SCAN relaxation, 3 runs (spin-polarised): from 50 s (12 atoms, 252 k-points, 8 steps) to 2.9 min (24 atoms, 288 k-points, 5 steps) on 16 vCPUs, summing to 5.3 min.", "r²SCAN single point with band energies (12 atoms, 576 k-points, bands at 236 k-points, spin-polarised): 30 s on 16 vCPUs (AMD EPYC).", "Together these used 5.7 vCPU-hours."]}}